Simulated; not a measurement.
{"formula": "ZnB12O14(OH)10", "space_group": "P2_1/c", "property": "the band gap in LAK, TASK, mTASK or HLE17, semilocal stand-ins for a hybrid", "method": {"name": "a meta-GGA made for gaps, starting from the crystal as relaxed in r²SCAN+rVV10", "program": "VASP 6.6.1", "settings": {"functional": "mTASK"}, "run_in": "mTASK", "in_general": "Each meta-GGA is self-consistent on the ground state's structure and magnetic order, without spin–orbit coupling. Against measured gaps, our mean signed errors for s–p semiconductors and for insulators over 4.5 eV were: TASK +0.1 and −0.5 eV, mTASK +0.4 and +0.5, LAK −0.2 and −2.4, HLE17 −0.3 and −1.7, and r²SCAN −0.6 and −2.5. All were low for oxides with empty d shells, and TASK averaged −0.7 in oxides and fluorides. VASP gives the levels, and our own scripts find the band edges. Any check in GPAW calls Libxc through a wrapper of our own for LAK and HLE17, and makes some of its PAW files afresh."}, "values": {"band_gap_in_mTASK_in_eV": 8.88, "excess_of_the_least_direct_gap_over_the_band_gap_in_mTASK_in_eV": 0}, "structure": {"cell": {"a": 11.416, "b": 8.519, "c": 8.615, "beta": 102.65}, "sites": [["Zn", "2a", 0, 0, 0], ["H", "4e", 0.1827, 0.117, 0.3492], ["H", "4e", 0.2093, 0.6421, 0.5066], ["H", "4e", 0.2659, 0.5925, 0.0693], ["H", "4e", 0.3235, 0.2252, 0.7043], ["H", "4e", 0.41, 0.0988, 0.9317], ["B", "4e", 0.0201, 0.247, 0.7511], ["B", "4e", 0.0861, 0.5184, 0.2037], ["B", "4e", 0.1471, 0.2039, 0.557], ["B", "4e", 0.2825, 0.0396, 0.14], ["B", "4e", 0.3512, 0.6011, 0.897], ["B", "4e", 0.4745, 0.5987, 0.7077], ["O", "4e", 0.0106, 0.0775, 0.7678], ["O", "4e", 0.0495, 0.2133, 0.1], ["O", "4e", 0.0842, 0.6762, 0.222], ["O", "4e", 0.1309, 0.202, 0.3812], ["O", "4e", 0.1606, 0.455, 0.116], ["O", "4e", 0.1864, 0.5353, 0.5252], ["O", "4e", 0.2653, 0.2142, 0.1194], ["O", "4e", 0.2751, 0.0033, 0.3042], ["O", "4e", 0.3293, 0.6539, 0.0373], ["O", "4e", 0.3985, 0.0006, 0.1103], ["O", "4e", 0.4196, 0.1422, 0.8295], ["O", "4e", 0.4514, 0.8464, 0.3483]], "relaxed_in": "r²SCAN+rVV10", "starting_structure": "a measured one from the Crystallography Open Database"}, "notes_on_the_results": {"notes": ["Band gap in mTASK, by VASP, on the structure that r²SCAN+rVV10 gave: 8.88 eV, direct, at Γ.", "Band gap in r²SCAN+rVV10 itself, by our DFT code in the ground state: 6.39 eV, direct, at Γ."]}, "run_times": {"this_calculation": ["VASP, mTASK ground state and band-edge search (94 atoms, 12 k-points): 98 min on 16 vCPUs (AMD EPYC)."]}}